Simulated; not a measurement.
{"formula": "Sc4PdAg3", "space_group": "P4/mmm", "property": "relaxed structure and formation energy", "method": {"name": "r²SCAN", "program": "dft", "known_error": "On alloys and other crystals with few anions or none in our tests, it missed measured formation enthalpies by 0.05 eV per atom and volumes by 1.5% on average. Its competing phases and elements may have used any of our builds. Put on one zero, their energies agreed within 0.13 meV per atom in nine of ten, but about one magnetic run in fifty ended in another state."}, "notes": ["A learned potential took the relaxation's first steps, and DFT finished it. No distortion of lower symmetry was looked for, except any that an order of spins or orbitals brings, so the crystal may be unstable against one.", "The hull is built from a list of measured and predicted phases of these elements, in the same method. Most of those were relaxed by a learned potential and then loosely by DFT, which in a few left the potential's cell as it was.", "In our tests the cohesive energies of 22 transition metals missed by 0.4 eV per atom on average, and a compound carries its elements' errors in proportion.", "The states at the Fermi level are averaged over about 0.1 eV.", "A label such as Sc1 counts that element's sites, in the structure's order.", "The formation energy is relative to hcp Sc (ferromagnetic in r²SCAN, unlike the real metal; the moments lower that metal by about 40 meV per Sc atom), fcc Pd (ferromagnetic in r²SCAN, unlike the real metal; the moments lower that metal by about 10 meV per Pd atom) and fcc Ag.", "Our list of phases has no other structure of this formula, so none was compared."], "values": {"formation_energy_eV_per_atom": -0.424, "energy_above_hull_meV_per_atom": 3, "cohesive_energy_eV_per_atom": 4.03, "band_gap_eV": 0.0, "states_at_fermi_level_per_eV_per_atom": 0.68, "unenhanced_sommerfeld_coefficient_mJ_per_K2_per_mol_of_atoms": 1.6, "density_g_per_cm3": 6.53, "volume_Å3_per_atom": 19.4, "magnetic_order": "none", "dimensions_of_bonding": 3, "is_polar": false, "nearest_neighbours_Å": {"Sc–Pd": 2.87, "Sc–Ag": 2.94}, "neighbours": {"Sc1": "4 Pd at 2.87 Å, 4 Ag at 2.96 Å and 6 Sc (1 at 3.19, 4 at 3.37 and 1 at 3.49 Å)", "Sc2": "8 Ag (4 at 2.94 and 4 at 2.95 Å) and 6 Sc (4 at 3.37, 1 at 3.48 and 1 at 3.49 Å)", "Pd": "8 Sc at 2.87 Å, 2 Ag at 3.36 Å and 4 Pd at 3.37 Å", "Ag1": "8 Sc at 2.95 Å and 6 Ag (4 at 3.37 and 2 at 3.47 Å)", "Ag2": "8 Sc (4 at 2.94 and 4 at 2.96 Å), 1 Pd at 3.36 Å and 5 Ag (4 at 3.37 and 1 at 3.47 Å)"}, "lowest_mixture_of_other_formulas": [{"formula": "ScAg", "space_group": "Pm-3m", "share_of_atoms": 0.625, "formation_energy_eV_per_atom": -0.266, "structure_is_from": "the Materials Project"}, {"formula": "Sc3Pd2Ag", "space_group": "P4/mmm", "share_of_atoms": 0.375, "formation_energy_eV_per_atom": -0.695, "structure_is_by_analogy": true}], "energy_above_that_mixture_meV_per_atom": 3}, "structure": {"cell": {"a": 3.371, "c": 13.652}, "sites": [["Sc", "2g", 0, 0, 0.1168], ["Sc", "2g", 0, 0, 0.3724], ["Pd", "1c", 0.5, 0.5, 0], ["Ag", "1d", 0.5, 0.5, 0.5], ["Ag", "2h", 0.5, 0.5, 0.246]], "relaxed_in": "r²SCAN", "before_relaxation": {"source": "a calculated one from the Alexandria database", "space_group": "P4/mmm", "cell": {"a": 3.39, "c": 13.71}, "sites": [["Sc", "2g", 0, 0, 0.1174], ["Sc", "2g", 0, 0, 0.3724], ["Pd", "1c", 0.5, 0.5, 0], ["Ag", "1d", 0.5, 0.5, 0.5], ["Ag", "2h", 0.5, 0.5, 0.246]]}}, "notes_on_the_results": {"notes": ["The relaxed crystal is itself among the listed phases, one from Alexandria.", "No lower state came from starting with parallel or opposed spins."]}, "run_times": {"relaxation_and_ground_state": ["The learned potential PET-MAD, first guess at the structure, which DFT may not use (8 atoms): 11 s on 4 vCPUs (AMD EPYC).", "r²SCAN single point, 11 runs: from 9 s (8 atoms, 256 k-points, light settings) to 24 s (16 atoms, 128 k-points, spin-polarised, light settings) on 4 vCPUs, summing to 2.8 min.", "r²SCAN relaxation (8 atoms, 256 k-points, 4 steps): 22 s on 4 vCPUs (Intel Xeon).", "r²SCAN relaxation (8 atoms, 576 k-points, 4 steps): 8 s on 16 vCPUs (AMD EPYC).", "r²SCAN single point with band energies (8 atoms, 256 k-points, bands at 162 k-points): 13 s on 4 vCPUs (AMD EPYC).", "Together these used 17 vCPU-minutes."]}}